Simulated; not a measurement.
{"title": "ClF₃ breaking its Cl–F bond, on bare W(110)", "sort": "an etchant's dissociation", "process": "chemical etching, by neutral molecules or atoms in a vacuum, with no ions, light or solvent", "equation": "the surface + ClF₃(g) → Cl (on 3 W) + F (on 1 W) + 2 F (each on 2 W)", "notation": "A star marks an atom that is bound to the rest of the solid, a dot a dangling bond, and (g) one molecule or atom in the gas.", "surface": "bare W(110).", "molecules": ["ClF₃, chlorine trifluoride"], "series": [{"series": "A molecule breaks one of its bonds on a bare surface (the surface: bare W(110))", "what_changes": "the etchant", "here": "ClF₃"}, {"series": "A molecule breaks one of its bonds on a bare surface (the etchant: ClF₃)", "what_changes": "the surface and its site", "here": "bare W(110)"}], "method": {"slab": "The slab was cut from the bulk crystal, with 4 atomic layers. The lowest 2 are held at the bulk's places. For this record DFT relaxed all but the 32 held atoms of the slab's 64 (W₆₄), in a periodic cell of 10.95 by 10.95 Å at 109° (1.13 nm²) that is 25 Å high.", "dft": "Plane-wave PAW DFT, with a cutoff of 570 eV (around which the plane waves fade out), a 3×3 mesh of k-points centred on Γ, Gaussian smearing of 0.2 eV and a dipole correction. Each gas is one molecule in a box, at the same cutoff. Structures were converged on r²SCAN+rVV10's own forces, to 0.03 eV/Å unless a doubt says otherwise, by our optimiser, in which a learned potential only chooses the next point. Each energy is then a single point with a search for lower electronic states, magnetic ones included. The values in rev-vdW-DF2 and RPBE are such single points on r²SCAN+rVV10's structures, and not those methods' own minima or saddles. RPBE has no dispersion term, so can put a state that dispersion binds, as it does a large adsorbed molecule, far too high.", "search": "Paths were searched with the potential PET-MAD (PET-MAD-S 1.6, learned from r²SCAN without spin), with D3(BJ) added. From 6 choices of reacting atoms it relaxed 80 poses with the bonds half made, tried to climb from 0 of them to saddles, and drove the bonds from 10 other starts, and found 10 paths, repeats included. The choices were of these sorts: with only F drawn to W; with F drawn to W and Cl to W. One of the lowest paths was then tried in DFT. A lower path, or another reaction altogether, may exist. Any barrier between the gas and the path's start wasn't searched for in DFT. Beside those counts, a second search from 21 new starts, with another learned potential, offered DFT no further path. The lowest product was sought from poses of the whole gas, and then by 885 relaxations in another learned potential, with the fragments set down at random sites or as in like cases' products. DFT relaxed 1 of the forms that those searches gave. The times that are listed leave out those searches' runs on the potentials.", "zero_point_terms": "They are harmonic, from the vibrations of 6 atoms at and around the reacting bonds, with all the others held."}, "known_errors": ["This sort of step hasn't been checked against measurements. Where 17 saddles from the same search were set against experiments, mostly for small molecules on silicon and metals, r²SCAN+rVV10's energy from the gas was off by 0.38 eV on average (70% of their mean size), and too low in 16. In a related check of 14 measured bonds of H, O, Cl and I atoms to metals, r²SCAN+rVV10 overbound by a mean 12% (28% in the four with a halogen), where RPBE erred by 5%.", "In a random 44 steps with a whole barrier, a harder search from another seed moved that by a mean 0.04 eV (3%), and lowered no highest saddle by over 0.05 eV, but in two it found only a barrier 0.3 or 0.5 eV (5 or 48%) higher. Of eight with a partial or stray path, it lowered one by 1.05 eV (75% of those barriers' mean). Of 11 with no barrier, it gave a saddle in one. ", "Energies are electronic ones, extrapolated to no smearing, with no zero-point, thermal or entropy terms and no spin–orbit coupling. They hold for this slab and coverage, and the slab's size wasn't varied for this case."], "doubts": ["Some of these results are doubtful; see the notes after them."], "reacting_bonds": {"mechanism_searched": "One Cl–F bond parts. The halves were drawn towards open atoms of the surface, but are free to end anywhere, or to part further.", "site_and_mechanism": "with F drawn to W and Cl to W", "bonds_to_break": ["F66–Cl65"], "pairs_that_the_search_drew_together": ["W49–F66", "W54–Cl65"]}, "outcome": "No barrier was found along this path. DFT followed it downhill to the reacted state. It starts 0.46 eV below the reactants apart, with the gas's nearest atom 3.3 Å from one of the surface's. The lowest product found with the same fragments as the path's end is Cl (on 3 W) + 2 F (each on 2 W) + F (on 3 W). A separate search gave no usable product with just one of the gas's bonds parted.", "values": [{"quantity": "barrier from the path's start to its end", "definition": "No saddle was found, in r²SCAN+rVV10. The other methods didn't test that.", "eV": {"r²SCAN+rVV10": 0.0}}, {"quantity": "reaction energy", "definition": "The energy of the path's end less that of the reactants apart. It's negative where the step releases energy. The product is the minimum in which this path ends, and may not be the lowest.", "eV": {"r²SCAN+rVV10": -13.03, "rev-vdW-DF2": -11.96, "RPBE": -10.76}, "agreement": "The slab's 2 methods with dispersion agree on the sign, and span 1.07 eV, or 8% of r²SCAN+rVV10's value. RPBE, without dispersion, has the same sign as r²SCAN+rVV10.", "zero_point_term_to_add_eV": {"r²SCAN+rVV10": 0.0}}, {"quantity": "reaction energy to the lowest product found", "definition": "The energy of splitting into the same fragments, to the lowest product of a separate search over sites and conformers, which a learned potential proposed and DFT relaxed. No path to that product was calculated. This case's series take this value. In it Cl65 is bonded to W56, W53 and W52; F66 is bonded to W61 and W49; F67 is bonded to W57, W58 and W53; F68 is bonded to W64 and W60.", "eV": {"r²SCAN+rVV10": -13.32, "rev-vdW-DF2": -12.21, "RPBE": -10.85}, "agreement": "The slab's 2 methods with dispersion agree on the sign, and span 1.11 eV, or 8% of r²SCAN+rVV10's value. RPBE, without dispersion, has the same sign as r²SCAN+rVV10."}], "states": {"about": "All of these are r²SCAN+rVV10's, unless a key names another method. An atom's number is its place in the cell, and a bonded neighbour is any atom within about 1.3 times the sum of the covalent radii, which at a saddle can be a mere contact. Energies count from the surface before the step, with any arriving gas far away. Where a molecule has no bound empty level, its LUMO is a state of its box. A d band's centre is taken from 10 eV below the Fermi level to 5 eV above. The dipole is the whole cell's, and is positive where its positive end is on top.", "in_order": [{"state": "the surface before the step", "is": "a minimum", "bonded_neighbours_Å": {"W49": "10 W at 2.68 to 3.16", "W54": "10 W at 2.68 to 3.16"}, "bader_charges_e": {"W49": -0.06, "W54": -0.06}, "work_function_eV": 4.99, "d_band_centres_from_the_fermi_level_eV": {"W49": -0.2, "W54": -0.2}, "dipole_e_Å": 0.06}, {"state": "the arriving gas", "is": "a molecule of ClF₃", "lengths_Å": {"F66–Cl65": 1.71}, "bonded_neighbours_Å": {"Cl65": "F67 1.61, F66 1.71, F68 1.71", "F66": "Cl65 1.71"}, "bader_charges_e": {"Cl65": 1.31, "F66": -0.47}, "homo_lumo_gap_eV": {"r²SCAN+rVV10": 3.45}}, {"state": "the path's start", "is": "no minimum, but the point from which DFT's free relaxation began, as the potential's search placed it", "energy_eV": -0.46, "lengths_Å": {"F66–Cl65": 1.78, "W49–F66": 3.34, "W54–Cl65": 3.8}}, {"state": "the path's end", "is": "a minimum", "energy_eV": -13.03, "lengths_Å": {"F66–Cl65": 3.11, "W49–F66": 2.15, "W54–Cl65": 2.55}, "bonded_neighbours_Å": {"W49": "F66 2.15, Cl65 2.60, 10 W at 2.69 to 3.24", "W54": "Cl65 2.55, 10 W at 2.66 to 3.24", "Cl65": "W53 2.50, W54 2.55, W49 2.60", "F66": "W61 2.10, W49 2.15"}, "bader_charges_e": {"W49": 0.36, "W54": 0.14, "Cl65": -0.58, "F66": -0.73, "sum over the atoms from the gas": -2.68}, "work_function_eV": 5.08, "dipole_e_Å": 0.0, "other_bonds_since_the_reactants": "W49–Cl65, W53–Cl65, W53–F67, W57–F67, W58–F68 and W61–F66 formed, and Cl65–F67 and Cl65–F68 parted"}]}, "structures": {"about": "Positions in Å of the reacting groups and the atoms that hold them, with the vacuum along +z. The minima and saddles are r²SCAN+rVV10's. The slab is periodic in its plane, so two bonded atoms may be printed a cell apart.", "the path's start": "W49 3.66 5.17 12.67; W53 6.40 5.17 12.65; W54 5.48 7.75 12.66; W57 9.13 5.17 12.64; W58 8.21 7.75 12.66; W61 0.91 5.16 12.64; Cl65 5.37 6.90 16.36; F66 4.28 5.55 15.93; F67 5.10 6.50 17.99; F68 6.40 8.18 16.89", "the path's end": "W49 3.64 5.10 12.74; W53 6.37 5.10 12.73; W54 5.44 7.79 12.65; W57 9.18 5.11 12.67; W58 8.26 7.85 12.84; W61 0.87 5.21 12.69; Cl65 5.11 6.18 14.60; F66 2.19 5.15 14.32; F67 7.85 5.16 14.27; F68 8.11 7.72 14.71"}, "notes_on_the_results": {"doubts": ["By the path's end, Cl65–F67 and Cl65–F68 parted too. The search didn't ask for that, and the energies include it."]}, "run_times": ["search for the step's paths with the learned potential PET-MAD and D3(BJ) (68 atoms): 270 s on 16 vCPUs (AMD EPYC).", "starts for a second search with the learned potential PET-MAD and D3(BJ) (68 atoms): 177 s on 8 vCPUs (Intel Xeon).", "searches for saddles and their ends with a learned potential, and not DFT (68 atoms): 17 s on one shared H100.", "r²SCAN+rVV10 relaxation, with the learned potential PET-MAD choosing the steps, 2 runs (64 to 68 atoms): 167 to 303 s each on 16 vCPUs (AMD EPYC, AMD EPYC 9755).", "r²SCAN+rVV10 single point, with a search for lower electronic states, 4 runs (64 to 68 atoms): 691 to 1,009 s each on 16 vCPUs (AMD EPYC, Intel Xeon, Intel Xeon 6975P-C).", "r²SCAN+rVV10 relaxation of a molecule in the DFT code, with the learned potential PET-MAD choosing the steps (4 atoms): 16 s on 8 vCPUs (AMD EPYC).", "r²SCAN+rVV10 single point of a molecule in the DFT code, with a search for lower electronic states (4 atoms): 16 s on 8 vCPUs (AMD EPYC).", "r²SCAN+rVV10 search for saddles and their ends in the DFT code, with the learned potential PET-MAD choosing the steps (68 atoms): 1,532 s on 16 vCPUs (AMD EPYC).", "rev-vdW-DF2 single point, with a search for lower electronic states, 3 runs (64 to 68 atoms): 283 to 793 s each on 16 vCPUs (AMD EPYC, Intel Xeon, Intel Xeon Platinum 8488C).", "RPBE single point, with a search for lower electronic states, 3 runs (64 to 68 atoms): 289 to 1,102 s each on 16 vCPUs (AMD EPYC, Intel Xeon, Intel Xeon Platinum 8259CL).", "rev-vdW-DF2 single point of a molecule in the DFT code, with a search for lower electronic states (4 atoms): 15 s on 8 vCPUs (AMD EPYC).", "RPBE single point of a molecule in the DFT code, with a search for lower electronic states (4 atoms): 6 s on 8 vCPUs (AMD EPYC).", "r²SCAN+rVV10 force constants by finite differences in the DFT code, 2 runs (64 to 68 atoms): 692 to 2,071 s each on 16 vCPUs (Intel Xeon).", "r²SCAN+rVV10 force constants by finite differences in the DFT code (4 atoms): 137 s on 8 vCPUs (Intel Xeon)."]}